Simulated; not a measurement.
{"formula": "Rb2CdI2Cl2", "space_group": "I4/mmm", "property": "effective masses", "method": {"name": "r²SCAN+rVV10 without spin–orbit coupling or phonons, as the bare bands' conductivity masses, averaged over each edge's carriers at 300 K", "program": "The DFT code and BoltzTraP2 26.3.1", "known_error": "We have no test on bands as narrow as its holes', whose masses depend strongly on the functional, and whose real carriers often hop as small polarons, while in our tests the electrons' masses of 12 semiconductors were 8% off HSE06's."}, "notes": ["A carrier's mass is the harmonic mean over directions.", "The distance to the next band is the least at one k-point, among the states within 0.1 eV of the edge.", "Spin–orbit coupling on its heavy atoms can change the masses markedly.", "Spin–orbit coupling splits a degenerate valence top, and can make the holes' density-of-states mass lighter.", "The remaining notes are on the crystal's structure and ground state.", "The gap of a halide in r²SCAN+rVV10 is typically 25 to 35% too narrow, by our tests.", "With spin–orbit coupling a gap in r²SCAN+rVV10 is usually too narrow, so it needn't be nearer the real one than the gap without."], "values": {"electron_mass_mₑ": 0.48, "electron_masses_by_direction_mₑ": {"in the ab plane": 0.44, "along c": 0.59}, "electron_density_of_states_mass_mₑ": 0.46, "effective_density_of_conduction_states_at_300_K_per_cm3": 7.9e+18, "conduction_bottom_at": "Γ", "distance_to_the_next_conduction_band_eV": 2.49, "hole_mass_mₑ": 3.1, "hole_masses_by_direction_mₑ": {"in the ab plane": 3.2, "along c": 2.9}, "hole_density_of_states_mass_mₑ": 10, "effective_density_of_valence_states_at_300_K_per_cm3": 8.1e+20, "valence_top_at": "Γ", "distance_to_the_next_valence_band_eV": 0.0}, "structure": {"cell": {"a": 5.286, "c": 17.66}, "sites": [["Rb", "4e", 0, 0, 0.3736], ["Cd", "2a", 0, 0, 0], ["I", "4e", 0, 0, 0.1654], ["Cl", "4c", 0, 0.5, 0]], "relaxed_in": "r²SCAN+rVV10", "starting_structure": "a calculated one from the Alexandria database"}, "ground_state": {"method": "r²SCAN+rVV10", "program": "dft", "energy_above_hull_meV_per_atom": 0, "magnetic_order": "none"}, "notes_on_the_results": {"notes": ["Two bands meet at the valence top, to within 5 meV."]}, "run_times": {"this_property": ["r²SCAN+rVV10 single point with band energies, 2 runs (7 atoms, 36 k-points): 14 s (bands at 30 k-points) and 16 s (bands at 61 k-points) on 4 vCPUs (Intel Xeon).", "r²SCAN+rVV10 single point with band energies, 4 runs (7 atoms, 36 k-points): from 8 s to 16 s (both of those: bands at 320 k-points) on 16 vCPUs (Intel Xeon), summing to 44 s.", "BoltzTraP2, band interpolation and Boltzmann transport (7 atoms, 6 bands, 495 irreducible k-points): 11 s on 4 vCPUs (AMD EPYC).", "Together these used 14 vCPU-minutes."]}}